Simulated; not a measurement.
{"formula": "C6H14N4O6Zn", "space_group": "P-1", "property": "Bader charges", "method": {"name": "r²SCAN+rVV10, with Bader's analysis of the density", "program": "our DFT code", "known_error": "In our tests on over 100 crystals, our DFT code's and VASP's mean charges of an element differed by 0.01 e in the median, and by about 0.3 e at most, in perchlorates, where our DFT code's match a calculation with all the electrons."}, "notes": ["Sites are numbered by element in the order of the structure's list, and are given only where an element's atoms differ by 0.05 e or more.", "A Bader charge is not an oxidation state: in a salt it's usually smaller, and in an alloy it also counts how the atoms share the space.", "Our own script averages the atoms' charges, and gives any maximum of the density on a bond between two like atoms of a non-metal or metalloid to those atoms.", "The remaining notes are on the crystal's structure and ground state.", "In a crystal of molecules, the gap in r²SCAN+rVV10 was typically 35 to 45% narrower than by G₀W₀ in our tests."], "values": {"mean_charges_e": {"Zn": 1.39, "C": 1.22, "O": -1.28, "N": -1.32, "H": 0.3}, "charges_of_unlike_sites_e": {"C1": 2.03, "C2": 2.03, "C3": -0.04, "C4": -0.05, "C5": 1.66, "C6": 1.66, "H1": 0.49, "H2": 0.51, "H3": 0.04, "H4": 0.06, "H5": 0.5, "H6": 0.05, "H7": 0.06, "H8": 0.47, "H9": 0.05, "H10": 0.47, "H11": 0.48, "H12": 0.51, "H13": 0.1, "H14": 0.48}, "mean_basin_volumes_Å3": {"Zn": 10.2, "C": 6.4, "O": 15.9, "N": 16.2, "H": 4.5}}, "structure": {"cell": {"a": 7.29, "b": 7.783, "c": 10.502, "alpha": 81.98, "beta": 75.67, "gamma": 70.52}, "sites": [["Zn", "2i", 0.2379, 0.2355, 0.2438], ["C", "2i", 0.0607, 0.9558, 0.6654], ["C", "2i", 0.2192, 0.5644, 0.0682], ["C", "2i", 0.2354, 0.1209, 0.9124], ["C", "2i", 0.2385, 0.4164, 0.6004], ["C", "2i", 0.2809, 0.3775, 0.4584], ["C", "2i", 0.4383, 1.0076, 0.8465], ["O", "2i", -0.0016, 0.1619, 0.2544], ["O", "2i", 0.1239, 0.4594, 0.136], ["O", "2i", 0.2029, 0.2627, 0.4318], ["O", "2i", 0.3906, 0.4466, 0.3723], ["O", "2i", 0.4483, 0.925, 0.2394], ["O", "2i", 0.5066, 0.1648, 0.1209], ["N", "2i", 0.0639, 0.8847, 0.3685], ["N", "2i", 0.1992, 0.6191, 0.9447], ["N", "2i", 0.2576, 0.923, 0.616], ["N", "2i", 0.3372, 0.6228, 0.1184], ["H", "2i", 0.0099, 0.7985, 0.4375], ["H", "2i", 0.0913, 0.5953, 0.9112], ["H", "2i", 0.1026, 0.39, 0.6567], ["H", "2i", 0.129, 0.119, 0.8555], ["H", "2i", 0.211, 0.8578, 0.3286], ["H", "2i", 0.1897, 0.0655, 1.012], ["H", "2i", 0.2297, 0.2622, 0.9133], ["H", "2i", 0.2677, 0.7087, 0.8935], ["H", "2i", 0.2299, 0.5565, 0.6094], ["H", "2i", 0.3013, 1.0078, 0.5415], ["H", "2i", 0.3499, 0.7951, 0.6293], ["H", "2i", 0.3679, 0.5672, 0.2071], ["H", "2i", 0.3632, 0.3279, 0.6431], ["H", "2i", 0.4144, 0.7021, 0.0607]], "relaxed_in": "r²SCAN+rVV10", "starting_structure": "a measured one from the Crystallography Open Database"}, "ground_state": {"method": "r²SCAN+rVV10", "program": "our DFT code", "energy_above_hull_meV_per_atom": 66, "magnetic_order": "none"}, "notes_on_the_results": {"notes": ["The remaining notes are on the crystal's structure and ground state.", "Its volume ends 8% smaller than in the measured structure from which it began. The calculation leaves out thermal and zero-point expansion."]}, "run_times": {"this_property": ["Our DFT code, r²SCAN+rVV10 single point with Bader charges (62 atoms, 75 k-points): 30 s on 16 vCPUs (AMD EPYC)."]}}